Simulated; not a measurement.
{"step": "CHNH2* → NH2* + CH*", "face": "Ru(10-11)", "about": "Part of a network of reactions for the thermal atomic layer deposition of Ru on itself. The slab was cut from the crystal at rev-vdW-DF2's lattice (a = 2.711, c = 4.276 Å), and is 6.5 Å thick, with its lowest 50% of atoms held. In rev-vdW-DF2 its surface energy is 10% above that of the lowest face that was tried, (0001). In rev-vdW-DF2's tests of this slab with Cl, CO and an adatom, a finer k-mesh than the energies' moved an energy of adsorption by up to 0.02 eV (1.0%), a wider cell (where the site was the same) by 0.008 eV (0.4%), and more held layers by 0.09 eV (4.8%), where the percentages are of those energies' mean size.", "method": "Plane-wave PAW DFT in our DFT code. rev-vdW-DF2 made the structures and vibrations, from starts that learned potentials proposed, and r²SCAN+rVV10, optB88-vdW and RPBE are single points on those structures. optB88-vdW is close kin to rev-vdW-DF2, so their agreement shows little, and RPBE has no dispersion, so it binds large fragments too weakly. A star marks what is adsorbed. Each fragment is alone in its cell on a clean face, where a film that grows is crowded and rough. Energies are electronic, with no zero-point energy unless they say so. The slab is Ru56, with its lowest 28 atoms held, in a cell of 0.93 nm² by 22.5 Å, with a dipole correction. Its k-mesh is 2×2 shifted for structures and 3×3 for energies, which are extrapolated from a Gaussian smearing of 0.2 eV. Each energy had a search for lower electronic states. rev-vdW-DF2's also tested for a magnet, and the other methods have spin only where it found one. Wavenumbers are with the slab held still, so by the reduced mass the stretch of a bond to one of its atoms is too low, by up to about half where that atom is much the lighter. Reactants and products are each at their lowest found, and apart, from runs that aren't among those timed here. Atoms count as bonded within 1.22 times the sum of their covalent radii plus 0.1 Å, and hollows of different stacking aren't told apart.", "search": "The learned potential PET-MAD began 18 scans and 40 guesses with the bonds half made, and refined the lowest, which it also tried at 24 other places. Another learned potential climbed from 32 copies of the lowest tops. DFT tried 4 of the lowest paths, and a lower one may exist. Moves between sites and conformers are taken to be faster than the step. One calculator jumped between all these structures, which is the likely cause of any warning on its trajectory's energy.", "known_errors": ["Against 15 barriers of small molecules on Ru, Rh, Ir and NiAl, derived from measurements (three are those of functionals that match molecular beams, one of them RPBE), the mean absolute error was 0.41 eV (46% of the mean size) in rev-vdW-DF2, 0.50 (55%) in r²SCAN+rVV10, 0.35 (39%) in optB88-vdW and 0.16 (18%) in RPBE. On average rev-vdW-DF2 put the 7 from the gas 0.56 eV (77%) too low, the 5 splittings on the surface 0.29 eV (31%) too low and the 3 recombinations 0.28 eV (22%) too high. In rev-vdW-DF2, 29 differences between them of over 0.2 eV (0.87 on average) were 58% off, and 86% had the right sign. So rev-vdW-DF2 missed our pass mark (0.2 eV and 25%, with differences under 50% off and 85% right in sign). RPBE met it. Trends between faces are barely tested. No measured case had a halogen, a precursor or a large ligand, or was on Mo or a silicide.", "A random 162 steps were searched again on PET-MAD alone, about three times as hard and from another seed. In rev-vdW-DF2 its top was over 0.1 eV lower (about 14% of a typical barrier) in 24, and that much higher in 11. Only 10 of the lower ones were converged saddles that lead to the products, and those were at most 0.5 eV lower.", "As a test of the program alone, VASP made r²SCAN+rVV10 single points on the same structures for 1099 steps of smaller fragments without spin. Its barriers differed from our DFT code's by a mean 0.004 eV (0.6% of their mean size), and by at most 0.03."], "outcome": "The top is a saddle that was converged on DFT's forces, with a negative curvature along its mode. DFT relaxations from its two sides gave the structures before and after it. Those could stop at 0.05 eV/Å, so either may be a shelf and no true minimum.", "top_above_the_reactants_eV": {"rev-vdW-DF2": 0.9, "r²SCAN+rVV10": 0.87, "optB88-vdW": 0.89, "RPBE": 0.96, "range": "0.09 eV, 10% of their mean size (0.03 eV without RPBE)"}, "reaction_energy_eV": {"rev-vdW-DF2": -1.27, "r²SCAN+rVV10": -1.41, "optB88-vdW": -1.24, "RPBE": -1.2, "range": "0.21 eV, 16% of their mean size (0.17 eV without RPBE)", "signs": "agree"}, "rates": {"about": "By transition-state theory, at kT/h over the highest in free energy of the top and the two sides, with no tunnelling, diffusion or count of equivalent paths. Where two fragments meet, a constant is per site, and is to be multiplied by both coverages. The adsorbate's atoms vibrate harmonically on a rigid slab, with imaginary modes and those under 50 cm⁻¹ raised to that, which understates the entropy of what is loosely bound.", "°C": [200, 300, 400], "forward": {"rev-vdW-DF2_zero_point_change_to_the_top_eV": -0.09, "rev-vdW-DF2_prefactor_over_the_top_at_300_°C_per_s": "1.2e+13", "log10_rate_constant_per_s": {"rev-vdW-DF2": [4.4, 6.0, 7.1], "r²SCAN+rVV10": [4.7, 6.2, 7.3], "optB88-vdW": [4.5, 6.0, 7.1], "RPBE": [3.8, 5.5, 6.7], "range": [0.9, 0.7, 0.6], "range_without_RPBE": [0.3, 0.2, 0.2]}}, "backward": {"rev-vdW-DF2_zero_point_change_to_the_top_eV": -0.01, "rev-vdW-DF2_prefactor_over_the_top_at_300_°C_per_s": "8.8e+12", "log10_rate_constant_per_s": {"rev-vdW-DF2": [-10.1, -6.0, -3.2], "r²SCAN+rVV10": [-11.3, -7.0, -4.1], "optB88-vdW": [-9.7, -5.7, -2.9], "RPBE": [-9.9, -5.9, -3.1], "range": [1.6, 1.3, 1.2], "range_without_RPBE": [1.6, 1.3, 1.2]}}}, "in_rev-vdW-DF2": {"apart": {"CHNH2*": "C to 2 Ru; N to 1 Ru", "CH*": "C to 4 Ru", "NH2*": "N to 2 Ru"}, "along_the_path": {"before": {"eV_against_the_top_on_the_structures_mesh": -0.64, "parting_C1–N3_Å": 1.48, "bonded": "C to 2 Ru; N to 1 Ru"}, "top": {"eV_against_the_top_on_the_structures_mesh": 0.0, "parting_C1–N3_Å": 1.82, "bonded": "C to 2 Ru; N to 2 Ru"}, "after": {"eV_against_the_top_on_the_structures_mesh": -1.7, "parting_C1–N3_Å": 2.94, "bonded": "C to 3 Ru; N to 2 Ru"}}, "at_the_top": {"bonds_to_the_slab_Å": {"C1–Ru(s)": [1.98, 1.99], "N3–Ru(s)": [2.21, 2.24]}, "own_bonds_Å": {"C1–H2": 1.1, "C1–N3": 1.82, "N3–H4": 1.03, "N3–H5": 1.03}, "bader_charge_e": -0.45, "bader_charges_e": {"C1": -0.32, "H2": 0.07, "N3": -0.98, "H4": 0.38, "H5": 0.4}, "work_function_eV": {"clean": 5.2, "with_it": 4.49}, "d_band_centre_of_the_bonded_atoms_when_clean_eV": -1.38, "largest_move_of_a_slab_atom_Å": 0.12, "wavenumbers_cm-1": "547i 152 224 372 440 562 594 659 758 864 990 1434 3001 3278 3399", "structure_Å": "C1 0.00 0.00 1.48; H2 -0.37 0.01 2.51; N3 1.55 -0.94 1.63; H4 1.54 -1.64 2.38; H5 2.10 -0.12 1.91; Ru(s) -0.01 -1.40 0.09; Ru(s) 0.07 1.44 0.10; Ru(s) 2.69 -1.35 -0.22"}}, "run_times": ["a search for a fragment's poses with the learned potential PET-MAD (61 atoms): 93 s on 16 vCPUs (AMD EPYC).", "a search for a step's saddles with the learned potential PET-MAD (61 atoms): 630 s on 16 vCPUs (AMD EPYC).", "rev-vdW-DF2 search for a saddle and its ends in our DFT code, with the learned potential PET-MAD choosing the steps, 2 runs (61 atoms): 529 to 989 s each on 16 vCPUs (AMD EPYC, Intel Xeon).", "rev-vdW-DF2 relaxation of a slab in our DFT code (56 atoms): 27 s on 16 vCPUs (AMD EPYC).", "rev-vdW-DF2 single point on a slab in our DFT code, with a search for lower electronic states, 3 runs (56 to 61 atoms): 19 to 541 s each on 16 vCPUs (AMD EPYC, Intel Xeon).", "r²SCAN+rVV10 single point on a slab in our DFT code, with a search for lower electronic states, 2 runs (56 to 61 atoms): 134 to 140 s each on 16 vCPUs (AMD EPYC).", "optB88-vdW single point on a slab in our DFT code, with a search for lower electronic states, 2 runs (56 to 61 atoms): 39 to 45 s each on 16 vCPUs (AMD EPYC).", "RPBE single point on a slab in our DFT code, with a search for lower electronic states, 2 runs (56 to 61 atoms): 65 to 102 s each on 16 vCPUs (Intel Xeon).", "searches for saddles and their ends with a learned potential, and not DFT (61 atoms): 13 s on one shared H100.", "rev-vdW-DF2 force constants of an adsorbate by finite differences in our DFT code (61 atoms): 554 s on 16 vCPUs (AMD EPYC)."]}